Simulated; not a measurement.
{"formula": "Li4ZnReO6", "space_group": "C2", "property": "relaxed structure and formation energy", "method": {"name": "r²SCAN", "program": "dft", "known_error": "On oxides and halides in our tests, it missed measured formation enthalpies by 0.07 eV per atom and volumes by 1% on average. Its competing phases and elements may have used any of our builds. Put on one zero, their energies agreed within 0.13 meV per atom in nine of ten, but about one magnetic run in fifty ended in another state."}, "notes": ["A learned potential took the relaxation's first steps, and DFT finished it. No distortion of lower symmetry was looked for, except any that an order of spins or orbitals brings, so the crystal may be unstable against one.", "The values with spin–orbit coupling rest on a further run, with no atom moved and the spins started along c. All the others leave it out.", "The hull is built from a list of measured and predicted phases of these elements, in the same method. Most of those were relaxed by a learned potential and then loosely by DFT, which in a few left the potential's cell as it was.", "In our tests the cohesive energies of 22 transition metals missed by 0.4 eV per atom on average, and a compound carries its elements' errors in proportion.", "A label such as Li1 counts that element's sites, in the structure's order.", "The formation energy is relative to bcc Li, hcp Zn, hcp Re and O₂ molecules.", "Our list of phases has no other structure of this formula, so none was compared.", "Its gap is called direct or indirect in the zone of the magnetic cell, which is twice as large as the crystal's primitive cell and folds its bands.", "The magnetic orders were compared without spin–orbit coupling, which is strong on Re, and can change which is lowest.", "r²SCAN can choose the wrong magnetic order, or give one to a crystal that really has none."], "caution": "Some of these results are doubtful; see the notes after them.", "values": {"formation_energy_eV_per_atom": -1.975, "energy_above_hull_meV_per_atom": 56, "cohesive_energy_eV_per_atom": 4.67, "band_gap_eV": 0.4, "gap_is_direct": false, "least_direct_gap_eV": 0.43, "density_g_per_cm3": 5.74, "volume_Å3_per_atom": 9.04, "magnetic_order": "antiferromagnetic", "kind_of_order_is_decided_in_this_method": true, "net_moment_μB_per_formula_unit": 0.0, "formation_energy_with_spin_orbit_eV_per_atom": -1.972, "band_gap_with_spin_orbit_eV": 0.35, "dimensions_of_bonding": 3, "is_polar": true, "nearest_neighbours_Å": {"Re–O": 1.87, "Li–O": 2.05, "Zn–O": 2.07}, "neighbours": {"Li1, Li2 and Li3": "6 O at 2.05 to 2.27 Å [LiO₆ octahedron, angles 78 to 97°]", "Li4": "6 O (2 at 2.09, 2 at 2.11 and 2 at 2.13 Å) [LiO₆ octahedron, angles 80 to 95°]", "Zn": "6 O (2 at 2.07, 2 at 2.09 and 2 at 2.12 Å) [ZnO₆ octahedron, angles 80 to 95°]", "Re": "6 O (2 at 1.87 and 4 at 1.96 Å) [ReO₆ octahedron]", "O1, O2 and O3": "1 Re at 1.87 to 1.96 Å, 1 Zn at 2.07 to 2.12 Å and 4 Li at 2.05 to 2.27 Å"}, "shortest_distances_of_other_pairs_Å": {"Li–Li": 2.81, "Li–Zn": 2.86, "Li–Re": 2.93, "Zn–Re": 2.94}, "lowest_mixture_of_other_formulas": [{"formula": "Li5ReO6", "space_group": "C2/m", "share_of_atoms": 0.773, "formation_energy_eV_per_atom": -2.145, "structure_is_from": "the Materials Project"}, {"formula": "ZnO", "space_group": "P6_3mc", "share_of_atoms": 0.167, "formation_energy_eV_per_atom": -1.636, "structure_is_from": "the Materials Project"}, {"formula": "Li3Re3O8", "space_group": "R3m", "share_of_atoms": 0.053, "formation_energy_eV_per_atom": -1.903, "structure_is_from": "our own calculations"}, {"formula": "Re", "share_of_atoms": 0.008}], "energy_above_that_mixture_meV_per_atom": 56}, "structure": {"cell": {"a": 5.097, "b": 8.951, "c": 5.043, "beta": 109.4}, "sites": [["Li", "2a", 0, 0, 0], ["Li", "2a", 0, 0.314, 0], ["Li", "2a", 0, 0.6767, 0], ["Li", "2b", 0, 0.17, 0.5], ["Zn", "2b", 0, 0.8265, 0.5], ["Re", "2b", 0, 0.4985, 0.5], ["O", "4c", 0.2273, 0.4973, 0.2757], ["O", "4c", 0.2306, 0.6542, 0.7383], ["O", "4c", 0.2357, 0.3439, 0.7382]], "relaxed_in": "r²SCAN", "before_relaxation": {"source": "a calculated one from the Open Quantum Materials Database", "space_group": "C2", "cell": {"a": 5.15, "b": 8.898, "c": 5.066, "beta": 110.26}, "sites": [["Li", "2a", 0, 0, 0], ["Li", "2a", 0, 0.3179, 0], ["Li", "2a", 0, 0.6695, 0], ["Li", "2b", 0, 0.1634, 0.5], ["Zn", "2b", 0, 0.8289, 0.5], ["Re", "2b", 0, 0.4957, 0.5], ["O", "4c", 0.2302, 0.4962, 0.2696], ["O", "4c", 0.2336, 0.6522, 0.7382], ["O", "4c", 0.2353, 0.3414, 0.7392]]}}, "notes_on_the_results": {"notes": ["Through their 6 O, Li1 to Li3 each share edges with 8 Li, 2 Zn and 2 Re, and corners with 2 Li (Li–O–Li 169 to 174°), 2 Zn and 2 Re. Through its 6 O, Li4 shares edges with 6 Li, 3 Zn and 3 Re, and corners with 6 Li (Li–O–Li 169 to 174°). Through its 6 O, Zn shares edges with 9 Li and 3 Re, and corners with 6 Li. Through its 6 O, Re shares edges with 9 Li and 3 Zn, and corners with 6 Li.", "Without a U, the gap in r²SCAN of a compound with moments on an open d shell can be several times too narrow."]}, "run_times": {"relaxation_and_ground_state": ["The learned potential PET-MAD, first guess at the structure, which DFT may not use (12 atoms): 14 s on 4 vCPUs (AMD EPYC).", "r²SCAN single point, 8 runs (12 atoms): from 13 s (5×5×5 k-mesh, light settings) to 27 s (100 k-points, spin-polarised) on 4 vCPUs (Intel Xeon), summing to 2.5 min.", "r²SCAN single point, 10 runs (spin-polarised): from 8 s (24 atoms, 60 k-points, light settings) to 30 s (24 atoms, 225 k-points) on 16 vCPUs (Intel Xeon), summing to 3.0 min.", "r²SCAN relaxation (12 atoms, 360 k-points, spin-polarised, 8 steps): 37 s on 16 vCPUs (Intel Xeon).", "r²SCAN single point with band energies, 4 runs (24 atoms, spin-polarised): from 10 s (60 k-points, bands at 14 k-points) to 62 s (225 k-points, bands at 182 k-points) on 16 vCPUs (Intel Xeon), summing to 2.2 min.", "r²SCAN+SOC single point with band energies (24 atoms, 60 k-points, bands at 14 k-points): 25 s on 16 vCPUs (Intel Xeon).", "Together these used 1.9 vCPU-hours."]}}